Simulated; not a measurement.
{"formula": "BaCoGa6", "space_group": "P4/mmm", "property": "magnetic ground state among collinear orders", "method": {"name": "r²SCAN", "program": "dft", "known_error": "On metals of V to Ni other than oxides and halides in our tests, it told rightly whether a magnet has a net moment or is an antiferromagnet in 82 of 96, made strong magnets' net moments 14% too large on average, and gave moments to 13 of 22 that have no magnetic order. Its competing phases and elements may have used any of our builds. Put on one zero, their energies agreed within 0.13 meV per atom in nine of ten, but about one magnetic run in fifty ended in another state."}, "notes": ["The moments are spins alone, and a site's is that within a sphere whose radius is about 0.4 of its atom's shortest bond.", "r²SCAN puts the magnetic metals Cr, Fe and Co too low in energy beside many of their compounds, so one that has been made can seem unstable, most of all where that element is among its competing phases.", "Plain r²SCAN's moments in the antiferromagnetic metals that we tested were about right where the measured ones are large, but 1 to 2 μB too high where those are about 2 μB or less. Plain r²SCAN also gives moments, small or large, to many metals that have no magnetic order."], "caution": "Some of these results are doubtful; see the notes after them.", "values": {"magnetic_order": "antiferromagnetic", "kind_of_order_is_decided_in_this_method": true, "net_moment_μB_per_formula_unit": 0.0, "site_moments_μB": {"Co": [1.43, -1.43]}, "list_of_orders": [{"order": "the ground state's order (spins opposed in all of the Co–Co pairs at 4.39 Å and none at 8.06 Å)", "energy_meV_per_magnetic_atom": -93}, {"order": "spins opposed in all of the Co–Co pairs at 4.39 Å and all at 8.06 Å", "energy_meV_per_magnetic_atom": -85}, {"order": "spins opposed in half of the Co–Co pairs at 4.39 Å and none at 8.06 Å", "energy_meV_per_magnetic_atom": -36}, {"order": "parallel spins", "energy_meV_per_magnetic_atom": 0}]}, "structure": {"cell": {"a": 4.392, "c": 8.056}, "sites": [["Ba", "1a", 0, 0, 0], ["Co", "1b", 0, 0, 0.5], ["Ga", "2h", 0.5, 0.5, 0.1591], ["Ga", "4i", 0, 0.5, 0.3401]], "relaxed_in": "r²SCAN", "starting_structure": "a calculated one from the Alexandria database"}, "ground_state": {"method": "r²SCAN", "program": "dft", "energy_above_hull_meV_per_atom": 77}, "notes_on_the_results": {"notes": ["By their coarse meshes of k-points, the list's energies can be several meV off.", "Spins are opposed in all of the Co–Co pairs at 4.39 Å and in none at 6.21 Å. The spins form alternating (110) layers, 3.1 Å apart. Only some starts reach its moments, and DFT often gives such a metal moments that the real one lacks, so this one's may not be real.", "This is the lowest state found from 14 collinear starts. The list's distances and energies, per Co, are from rougher runs with fewer k-points, on one structure close to the final one. With the two compared states relaxed and with the full k-points, this state lies 86 meV per Co below parallel spins. The list leaves out further states, from +0.3 up.", "Parallel spins gain 30 meV per Co over the state without moments, to which they first led, when they are relaxed from the opposed order's symmetrised structure and larger moments. The comparison of the orders is with that state."]}}